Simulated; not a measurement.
{"material": "Fm-3m Al(100) on P6/mmm LaZn₅(10-10)", "family": "joints between two conductors", "design": {"substrate": "LaZn5", "film": "Al", "fit": 1}, "method": "One abrupt interface between two stoichiometric slabs in vacuum, at 0 K, with the film strained to the substrate. Indices are on the axes of each space group's standard setting. Each crystal was relaxed beforehand in r²SCAN+rVV10 in VASP. The learned potential PET-MAD ranked its faces and endings, and with D3 chose the arrangement, and but for magnetic metals and some other magnets set the film's thinning and inner displacements and each slab's far face, which DFT holds as they are. r²SCAN+rVV10 in our DFT code (PAW, 480 eV, dipole correction) relaxed up to 6 Å on each side of the interface, and the same atoms of each slab alone, for up to three pairs of endings. The values are those of the pair with the highest work of separation less the cost of its two cuts, which is the potential's less what the bare slabs gain in DFT.", "check_against_measurements": {"summary": "The works were compared with published values for 30 pairs. The 6 pairs of solid elements, whose values rest on estimated surface energies, were 0.27 J/m² off (root mean square), but the 24 of a metal on a carbide, nitride or boride, mostly measured as liquid drops and then raised by 28% (the median by which the solid metals' calculated surface energies exceed their liquids' measured surface tensions), were 1.3 J/m² too high on average, and their differences hardly beat predicting none (1.15 against 1.26 J/m²). The work functions of 41 faces, nearly all of elements, were 0.31 eV off, and 0.11 eV too low on average. Works between other compounds, and the distance, are unchecked. About a fifth of the library was added after this comparison: most of its magnets, ordered alloys and semimetals, every crystal of over 24 atoms, and those with Pr, Nd or a noble gas.", "properties": {"work of separation": {"bar": "missed, with an error in a change of 1.18 J/m², against a bar of 0.45 and 1.44 for predicting no change", "least_change_taken_as_resolved": "1.45 J/m²"}, "contact potential": {"bar": "missed, with an error in a change of 0.41 eV, against a bar of 0.30 and 0.82 for predicting no change", "least_change_taken_as_resolved": "0.45 eV"}}}, "warnings": ["Nothing tests how far the two crystals would react in time, or whether this interface could be grown. Other faces, endings or oxygen contents can give very different values."], "substrate": {"formula": "LaZn5", "space_group": "P6/mmm", "lattice_lengths_A": [5.41, 5.41, 4.183], "face": "(10-10)", "cells_in_the_ending": 1, "outer_planes_before_relaxing": "Zn, LaZn at 1.6 Å", "on_the_relaxed_bare_face": "each element's outermost atom lies at a depth of 0.0 Å for Zn and 1.5 Å for La", "bare_work_function_eV": 4.08}, "film": {"formula": "Al", "space_group": "Fm-3m", "lattice_lengths_A": [3.978, 3.978, 3.978], "face": "(100)", "cells_in_the_ending": 1, "outer_planes_before_relaxing": "Al, Al at 2.0 Å", "note": "The lattice lengths are the unstrained crystal's, and the bare levels the strained film's.", "bare_work_function_eV": 4.29}, "fit": "6 cells of Al(100) on 2 of LaZn₅(10-10), with [011] along [1-210], in 45.3 Å² and 72 atoms; the film is strained by −0.9% and −3.8% in the plane and +2.8% along its normal", "values": {"work_of_separation_J_per_m2": 2.36, "shortest_distance_across_A": 2.45, "contact_potential_eV": 0.21}, "standard_errors": {}, "definitions": {"work_of_separation_J_per_m2": "The energy to part the interface into two relaxed slabs, with the film still strained.", "shortest_distance_across_A": "The shortest distance between an atom of the substrate and one of the film.", "contact_potential_eV": "The film's work function less the substrate's, on the bare faces that join."}, "search": ["the learned potential PET-MAD, with D3's dispersion, relaxed 30 placings of 3 pairs of endings, and has a work of separation of 2.58 J/m² for this one", "LaZn₅ ends, before relaxing and in one cell of its face, in Zn, LaZn at 1.6 Å"], "other_endings": ["in the same DFT with LaZn₅ ending in LaZn, Zn at 1.6 Å, Zn₂ at 2.3 Å, which ranks 0.23 J/m² behind: contact potential +1.16 eV and work of separation 2.00 J/m², with a bare work function of 3.12 eV for LaZn₅ and Al–Zn nearest across (its joined cell's furthest atom, of Zn, moved 0.37 Å)", "in the same DFT with LaZn₅ ending in Zn, Zn₂ at 0.8 Å, Zn at 1.6 Å, which ranks 0.25 J/m² behind: contact potential +0.11 eV and work of separation 1.90 J/m², with a bare work function of 4.17 eV for LaZn₅ and Al–Zn nearest across (its joined cell's furthest atom, of Zn, moved 0.27 Å)"], "bonding": "shortest distance across 2.45 Å (Al–Zn, the film's atom first); contacts within 1.17 times their covalent radii and 0.7 Å of both atoms' shortest: Al–Zn 17.7 per nm² at 2.45–2.74 Å", "structure": {"cell_A": [[0.0, 5.41, 0.0], [-8.366, 0.0, 0.0], [0.0, 0.0, 38.4]], "symbols": "Zn Zn Zn La Zn Zn Zn Zn Zn La Zn Zn Zn Zn Zn La Zn Zn Zn Zn Zn La Zn Zn Zn Zn Zn La Zn Zn Zn Zn Zn La Zn Zn Al Al Al Al Al Al Al Al Al Al Al Al Al Al Al Al Al Al Al Al Al Al Al Al Al Al Al Al Al Al Al Al Al Al Al Al", "substrate_atoms": 36, "positions_from_the_learned_potential_A": [[-2.1, 1.28, 6.96], [-2.1, 4.13, 6.96], [-4.19, 2.7, 7.31], [-4.18, 5.41, 8.97], [-2.09, 2.7, 9.13], [-4.18, 2.7, 10.6], [-2.09, 4.07, 11.37], [-2.09, 1.34, 11.37], [-4.18, 5.41, 12.11], [-4.18, 2.7, 13.67], [-2.09, 5.41, 13.67], [-4.2, 5.41, 15.22], [-2.09, 1.34, 15.93], [-2.09, 4.07, 15.93], [-4.2, 2.7, 16.73], [-4.16, 0.0, 18.38], [-2.09, 2.71, 18.11], [-4.05, 2.7, 19.52], [-6.28, 1.28, 6.96], [-6.28, 4.13, 6.96], [-0.01, 2.7, 7.31], [-8.37, 5.41, 8.97], [-6.28, 2.7, 9.13], [-0.0, 2.7, 10.6], [-6.28, 4.07, 11.37], [-6.28, 1.34, 11.37], [0.0, 5.41, 12.11], [0.0, 2.7, 13.67], [-6.27, 5.41, 13.67], [-8.35, 5.41, 15.22], [-6.28, 1.34, 16.01], [-6.27, 4.08, 16.02], [-8.35, 2.7, 16.73], [-0.02, 0.0, 18.38], [-6.28, 2.72, 18.35], [-0.14, 2.71, 19.52], [-0.7, 2.71, 31.44], [-2.1, 1.36, 29.38], [-0.7, 2.71, 27.32], [-2.1, 1.37, 25.27], [-0.74, 2.71, 23.17], [-2.09, 1.33, 20.87], [-6.28, 2.71, 31.44], [-7.67, 1.36, 29.38], [-6.28, 2.71, 27.32], [-7.7, 1.37, 25.28], [-6.28, 2.71, 23.29], [-7.63, 1.31, 21.33], [-3.49, 2.71, 31.44], [-4.88, 1.36, 29.38], [-3.49, 2.71, 27.32], [-4.86, 1.37, 25.28], [-3.45, 2.71, 23.18], [-4.93, 1.3, 21.33], [-0.7, 0.01, 31.44], [-2.1, 4.06, 29.38], [-0.7, 0.01, 27.32], [-2.1, 4.06, 25.27], [-0.75, 0.01, 23.21], [-2.1, 4.08, 20.86], [-6.28, 0.01, 31.44], [-7.67, 4.06, 29.38], [-6.28, 0.01, 27.32], [-7.7, 4.06, 25.28], [-6.28, 0.01, 23.37], [-7.63, 4.11, 21.33], [-3.49, 0.01, 31.44], [-4.88, 4.06, 29.38], [-3.49, 0.01, 27.32], [-4.86, 4.06, 25.28], [-3.44, 0.0, 23.21], [-4.93, 4.11, 21.33]], "relaxed_positions_A": [[-2.1, 1.28, 6.96], [-2.1, 4.13, 6.96], [-4.19, 2.7, 7.31], [-4.18, 5.41, 8.97], [-2.09, 2.7, 9.13], [-4.18, 2.7, 10.6], [-2.09, 4.07, 11.37], [-2.09, 1.34, 11.37], [-4.18, 5.41, 12.11], [-4.18, 2.7, 13.67], [-2.09, 5.41, 13.67], [-4.2, 5.41, 15.24], [-2.09, 1.32, 16.0], [-2.09, 4.09, 16.0], [-4.21, 2.71, 16.77], [-4.15, 0.0, 18.42], [-2.09, 2.71, 18.18], [-4.05, 2.71, 19.6], [-6.28, 1.28, 6.96], [-6.28, 4.13, 6.96], [-0.01, 2.7, 7.31], [-8.37, 5.41, 8.97], [-6.28, 2.7, 9.13], [-0.0, 2.7, 10.6], [-6.28, 4.07, 11.37], [-6.28, 1.34, 11.37], [0.0, 5.41, 12.11], [0.0, 2.7, 13.67], [-6.27, 5.41, 13.67], [-8.36, 5.41, 15.24], [-6.28, 1.32, 16.06], [-6.28, 4.09, 16.06], [-8.35, 2.71, 16.77], [-0.03, 0.0, 18.42], [-6.28, 2.71, 18.36], [-0.14, 2.71, 19.6], [-0.7, 2.71, 31.47], [-2.09, 1.36, 29.41], [-0.7, 2.71, 27.35], [-2.09, 1.36, 25.31], [-0.75, 2.71, 23.23], [-2.09, 1.33, 20.92], [-6.28, 2.71, 31.47], [-7.67, 1.36, 29.41], [-6.28, 2.71, 27.35], [-7.7, 1.36, 25.32], [-6.28, 2.71, 23.35], [-7.63, 1.3, 21.4], [-3.49, 2.71, 31.47], [-4.88, 1.36, 29.41], [-3.49, 2.71, 27.35], [-4.85, 1.36, 25.32], [-3.44, 2.71, 23.23], [-4.92, 1.3, 21.41], [-0.7, 0.0, 31.47], [-2.09, 4.06, 29.41], [-0.7, 0.0, 27.35], [-2.09, 4.06, 25.31], [-0.74, 0.0, 23.28], [-2.09, 4.09, 20.92], [-6.28, 0.0, 31.47], [-7.67, 4.06, 29.41], [-6.28, 0.0, 27.35], [-7.7, 4.06, 25.32], [-6.28, 0.0, 23.43], [-7.63, 4.11, 21.4], [-3.49, 0.0, 31.47], [-4.88, 4.06, 29.41], [-3.49, 0.0, 27.35], [-4.85, 4.06, 25.32], [-3.44, 0.0, 23.28], [-4.92, 4.11, 21.41]], "largest_force_eV_per_A": 0.016}, "run_times": ["structure search with the learned potential PET-MAD and D3 (72 atoms): 147 s on 16 vCPUs (AMD EPYC).", "r²SCAN+rVV10 relaxation of a slab in our DFT code, 7 runs (36 to 72 atoms): 35 to 109 s each on 16 vCPUs (AMD EPYC).", "r²SCAN+rVV10 single point of a slab in our DFT code, 7 runs (36 to 72 atoms): 13 to 87 s each on 16 vCPUs (AMD EPYC, Intel Xeon)."]}